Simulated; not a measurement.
{"material": "amorphous SiO₂/largely crystalline HfO₂ with an oxide layer of 75% Th and 25% Al", "family": "dipole layers between amorphous silica and largely crystalline hafnia", "design": {"dopant": "Th", "codopant": "Al", "share": 25}, "added_cations_1e14_per_cm2": {"Al": 1.81, "Th": 5.44}, "method": "Learned potentials made this structure. NEP89 quenched the two films, and PET-MAD relaxed them, and then, with every mass set to 25 u, melted the middle of the stack at 5000 K, held it at 3200 K for 4.5 ps, cooled it to 1400 K in 9 ps and then to 100 K, and relaxed it. r²SCAN at 500 eV (PAW, Γ point, dipole correction) then relaxed it for up to 12 steps, towards 0.12 eV/Å. Atoms tagged 0 stayed where the potentials put them, and those tagged 2 moved as one body. The undoped stacks' and crystalline oxides' values were calculated beforehand in the DFT code, with the same PAW files. A threshold shift is the vacuum step of a blank, which is the same stack with a layer of HfO₂, less this stack's.", "check_against_measurements": "This method missed its check: for six elements, differences between mean shifts were 0.32 V off, where 0.25 was allowed and predicting no change gives 0.44. That supports a large change's direction, and not its size. The other quantities are unchecked. Measured with Al alone, in other stacks: +40 mV for each 10¹⁴/cm² (Suarez-Segovia et al., IEEE Electron Device Letters), and +0.12 V for 0.56 nm of its oxide (Zheng et al., IEEE Transactions on Electron Devices, 2022). No measured shift was compared for Th.", "limits": "There is no silicon channel, gate metal or fixed charge, and the layer was put at the interface by hand. The potentials have no explicit long-range electrostatics. PET-MAD's energies favour large dipoles more than r²SCAN's do, so it probably exaggerates differences between layers. The slab's free faces can set its gap. The melt's height is fixed by an assumed volume for each oxide, which the added thickness mostly repeats.", "note": "This is one small glass. Its step scatters from glass to glass by 0.6 to 1.2 V, depending on the layer, so only the mean of many is a prediction. A state's shares are as the DFT code divides it among the atoms, and another division would give other shares.", "zero_of_the_shifts": "The blank only adds HfO₂ to HfO₂, which should shift nothing, yet its vacuum step lies 0.26 ± 0.05 V from that of the stack with no layer, for an unknown cause. So the zero of these shifts is unsure by about that much, and those from the blank were mostly more negative than the measured ones. This layer's mean shift is negative from the blank and positive from the stack with no layer, so the calculation doesn't show which way it moves a threshold.", "threshold_shift_of_all_cells_V": {"mean": -0.252, "standard_error": 0.064, "cells": 127, "mean_from_the_stack_with_no_layer": 0.019}, "r2SCAN": {"vacuum_step_hafnia_less_silica_eV": -0.958, "slab_gap_eV": 3.869, "highest_filled_state_shares": {"O": 0.85, "Si": 0.0, "Hf": 0.01, "Th": 0.13, "Al": 0.01}, "lowest_empty_state_shares": {"O": 0.59, "Si": 0.09, "Hf": 0.17, "Th": 0.14, "Al": 0.01}, "threshold_shift_V": 0.074, "largest_force_left_eV_per_angstrom": 0.245, "dopants": {"Al": {"effective_coordination_number": 4.28, "oxygen_bond_angstrom": 1.803, "share_of_its_oxygens_on_Si": 0.0, "share_of_its_oxygens_on_Hf": 0.78}, "Th": {"effective_coordination_number": 5.14, "oxygen_bond_angstrom": 2.293, "share_of_its_oxygens_on_Si": 0.08, "share_of_its_oxygens_on_Hf": 0.67}}, "Si_O_Si_bridges": 47, "oxygens_on_one_Si": 2, "O_O_bonds": 0}, "structure_from_the_learned_potentials": {"cell_angstrom": [10.5, 10.5, 29.0], "elements": "O Si O O O O Si O O O Si O O Si O O Si Si Si O O Si O O O Si Si O Si O O O Si O O Si Si O O Si O Si O Si O O O O Si Si O O Si O O Si O O Si O O O O O O O Si O O O Si O O O Hf O O O O O Hf O O Hf O O Hf O O O Hf O O O Hf O O O Hf O Hf O O O O O O O O O O O Hf O O Hf Hf Hf O O Hf O O Hf Hf Hf Hf Hf Hf Hf O O O Hf Hf Hf O O O O O O Hf O O O O Th O O O O Th Al Th O O Al Th O O O Th O Th O O", "tags": "01001000101100110111010010110011010010011000100000010010000101110110111111221222111211221221211221211122211212222211212222212122211111112111121211111111111111111111111", "positions_angstrom": [[7.891, 5.193, 6.14], [9.32, 1.801, 10.204], [6.822, 0.282, 7.869], [1.609, 0.13, 7.82], [1.876, 1.611, 10.099], [0.536, 1.276, 5.698], [8.693, 3.921, 6.804], [8.406, 7.182, 7.841], [3.518, 9.15, 11.804], [0.491, 7.145, 7.733], [8.81, 4.694, 9.902], [7.798, 1.691, 9.691], [2.058, 3.404, 5.19], [9.74, 7.282, 8.779], [9.671, 6.113, 9.937], [7.065, 8.894, 9.714], [4.563, 2.6, 8.078], [2.403, 8.126, 11.184], [2.048, 5.199, 11.379], [7.306, 5.075, 10.31], [5.439, 8.671, 7.573], [9.934, 9.37, 10.989], [3.94, 5.146, 5.051], [1.858, 6.798, 5.46], [2.333, 5.385, 9.743], [4.308, 0.776, 5.749], [5.944, 5.767, 10.897], [0.91, 8.829, 11.524], [6.03, 9.64, 8.723], [7.02, 7.79, 5.667], [6.02, 9.76, 11.99], [3.958, 1.22, 11.642], [7.302, 1.797, 8.135], [9.837, 8.74, 9.501], [4.41, 7.724, 5.305], [0.564, 7.515, 6.137], [7.047, 8.643, 11.303], [9.622, 7.086, 5.509], [4.414, 2.258, 5.001], [3.144, 2.382, 10.815], [9.755, 0.504, 11.146], [1.221, 1.483, 8.622], [6.127, 2.892, 8.176], [3.434, 6.524, 5.787], [0.442, 9.188, 16.797], [3.928, 3.719, 7.124], [5.436, 10.142, 5.392], [4.317, 1.161, 7.341], [8.194, 6.815, 6.26], [3.628, 3.622, 5.535], [8.135, 2.38, 6.851], [2.668, 6.692, 11.942], [0.884, 2.815, 6.119], [3.536, 6.479, 7.397], [10.134, 1.509, 8.847], [1.424, 10.497, 6.198], [8.848, 4.271, 8.364], [2.868, 0.084, 5.462], [5.616, 8.594, 5.956], [9.453, 3.37, 10.696], [0.703, 9.109, 5.879], [6.455, 7.188, 11.633], [2.674, 3.686, 11.652], [4.86, 10.216, 9.692], [10.112, 3.799, 6.03], [4.05, 2.81, 9.569], [3.398, 6.444, 9.036], [1.507, 2.741, 7.635], [4.884, 6.182, 9.698], [8.621, 8.745, 11.835], [4.588, 10.276, 11.289], [2.776, 7.885, 9.613], [4.633, 2.521, 13.906], [1.706, 8.909, 19.187], [10.111, 0.604, 22.47], [8.364, 9.988, 22.183], [10.115, 1.049, 20.291], [6.612, 9.666, 23.995], [8.362, 7.264, 21.991], [8.359, 2.014, 21.983], [9.873, 4.724, 17.719], [5.346, 4.86, 12.034], [0.816, 6.28, 18.101], [4.86, 8.518, 23.572], [10.057, 5.991, 20.4], [8.469, 3.272, 18.04], [1.36, 8.52, 23.576], [1.36, 4.742, 22.185], [5.275, 5.973, 17.912], [4.86, 9.989, 22.18], [8.36, 3.265, 23.569], [4.453, 8.923, 19.373], [8.361, 4.739, 22.183], [8.476, 0.502, 18.381], [8.356, 7.1, 19.911], [3.112, 1.973, 23.939], [3.115, 7.224, 23.948], [3.207, 3.341, 19.756], [6.611, 5.853, 22.474], [3.255, 0.757, 20.277], [10.33, 10.099, 18.612], [5.451, 8.158, 16.541], [4.858, 4.741, 22.184], [6.607, 7.225, 23.943], [6.61, 1.973, 23.937], [3.08, 6.346, 20.234], [7.19, 5.042, 16.182], [4.857, 7.266, 21.988], [9.762, 8.527, 19.695], [4.858, 2.015, 21.983], [10.107, 1.972, 23.942], [1.36, 9.99, 22.182], [3.11, 0.604, 22.468], [1.357, 7.268, 21.993], [2.917, 6.825, 16.168], [8.207, 1.965, 19.728], [8.362, 8.518, 23.574], [6.437, 3.574, 17.404], [3.109, 9.666, 23.996], [1.357, 2.017, 21.986], [4.859, 3.265, 23.569], [10.112, 9.664, 23.999], [10.108, 7.222, 23.951], [1.233, 7.135, 19.877], [10.11, 5.855, 22.477], [1.534, 2.257, 19.828], [1.359, 3.268, 23.571], [6.612, 0.602, 22.468], [3.109, 5.856, 22.476], [1.006, 7.238, 16.317], [7.977, 8.959, 16.793], [3.836, 10.327, 17.346], [6.577, 0.787, 20.273], [7.791, 9.467, 14.945], [4.958, 7.034, 19.71], [4.849, 2.313, 19.934], [6.61, 4.414, 23.997], [6.614, 6.087, 20.446], [3.037, 9.703, 14.619], [6.561, 2.425, 15.842], [7.672, 7.483, 14.662], [10.11, 4.413, 23.999], [7.054, 6.96, 16.805], [3.108, 4.414, 23.999], [6.826, 7.999, 18.864], [0.464, 7.794, 14.454], [5.926, 10.149, 14.964], [9.625, 6.085, 13.626], [8.211, 4.62, 13.353], [9.285, 0.046, 14.317], [6.548, 3.346, 19.624], [1.869, 1.584, 15.418], [6.098, 10.004, 18.019], [4.23, 5.637, 16.465], [4.541, 8.226, 14.558], [5.017, 6.05, 14.893], [8.547, 6.196, 18.104], [3.008, 10.07, 18.891], [6.098, 4.098, 14.092], [10.349, 5.506, 15.832], [5.3, 1.789, 18.023], [1.481, 0.816, 18.433], [0.898, 10.355, 14.782], [4.45, 3.905, 16.486], [4.137, 1.525, 15.716], [0.632, 5.245, 12.138], [0.443, 3.592, 18.913]]}, "structure_after_r2SCAN": {"cell_angstrom": [10.5, 10.5, 29.0], "elements": "O Si O O O O Si O O O Si O O Si O O Si Si Si O O Si O O O Si Si O Si O O O Si O O Si Si O O Si O Si O Si O O O O Si Si O O Si O O Si O O Si O O O O O O O Si O O O Si O O O Hf O O O O O Hf O O Hf O O Hf O O O Hf O O O Hf O O O Hf O Hf O O O O O O O O O O O Hf O O Hf Hf Hf O O Hf O O Hf Hf Hf Hf Hf Hf Hf O O O Hf Hf Hf O O O O O O Hf O O O O Th O O O O Th Al Th O O Al Th O O O Th O Th O O", "tags": "01001000101100110111010010110011010010011000100000010010000101110110111111221222111211221221211221211122211212222211212222212122211111112111121211111111111111111111111", "positions_angstrom": [[7.891, 5.193, 6.14], [9.336, 1.792, 10.172], [6.822, 0.282, 7.869], [1.609, 0.13, 7.82], [1.854, 1.632, 10.101], [0.536, 1.276, 5.698], [8.693, 3.921, 6.804], [8.406, 7.182, 7.841], [3.466, 9.124, 11.774], [0.491, 7.145, 7.733], [8.853, 4.702, 9.91], [7.802, 1.691, 9.685], [2.058, 3.404, 5.19], [9.74, 7.282, 8.779], [9.73, 6.103, 9.905], [7.073, 8.891, 9.707], [4.563, 2.6, 8.078], [2.4, 8.062, 11.148], [2.126, 5.141, 11.327], [7.352, 5.142, 10.292], [5.439, 8.671, 7.573], [9.949, 9.368, 11.012], [3.94, 5.146, 5.051], [1.858, 6.798, 5.46], [2.426, 5.305, 9.695], [4.308, 0.776, 5.749], [5.985, 5.782, 10.909], [0.923, 8.784, 11.511], [6.03, 9.64, 8.723], [7.02, 7.79, 5.667], [5.994, 9.762, 11.958], [3.902, 1.159, 11.637], [7.302, 1.797, 8.135], [9.822, 8.728, 9.526], [4.41, 7.724, 5.305], [0.564, 7.515, 6.137], [7.053, 8.677, 11.297], [9.622, 7.086, 5.509], [4.414, 2.258, 5.001], [3.153, 2.348, 10.813], [9.776, 0.497, 11.098], [1.221, 1.483, 8.622], [6.127, 2.892, 8.176], [3.434, 6.524, 5.787], [1.307, 8.869, 16.626], [3.928, 3.719, 7.124], [5.436, 10.142, 5.392], [4.317, 1.161, 7.341], [8.194, 6.815, 6.26], [3.628, 3.622, 5.535], [8.135, 2.38, 6.851], [2.712, 6.636, 11.873], [0.884, 2.815, 6.119], [3.536, 6.479, 7.397], [10.128, 1.492, 8.801], [1.424, 10.497, 6.198], [8.848, 4.271, 8.364], [2.868, 0.084, 5.462], [5.616, 8.594, 5.956], [9.494, 3.352, 10.639], [0.703, 9.109, 5.879], [6.436, 7.233, 11.676], [2.784, 3.658, 11.668], [4.838, 10.192, 9.679], [10.112, 3.799, 6.03], [4.063, 2.755, 9.569], [3.444, 6.42, 9.03], [1.507, 2.741, 7.635], [4.939, 6.211, 9.695], [8.603, 8.817, 11.865], [4.558, 10.235, 11.278], [2.771, 7.845, 9.578], [5.154, 2.154, 13.775], [2.617, 8.657, 19.037], [11.016, 0.323, 22.3], [9.269, 9.707, 22.013], [11.027, 0.677, 20.145], [7.517, 9.385, 23.824], [9.267, 6.983, 21.821], [9.264, 1.733, 21.813], [10.731, 4.47, 17.773], [5.415, 4.862, 12.048], [1.743, 5.988, 17.983], [5.766, 8.237, 23.402], [10.922, 5.7, 20.196], [9.297, 3.0, 17.798], [2.265, 8.239, 23.405], [2.265, 4.46, 22.015], [6.121, 5.71, 17.759], [5.765, 9.708, 22.01], [9.265, 2.984, 23.399], [5.351, 8.68, 19.238], [9.266, 4.458, 22.013], [9.415, 0.256, 18.178], [9.234, 6.87, 19.735], [4.017, 1.692, 23.769], [4.02, 6.943, 23.778], [4.087, 3.037, 19.501], [7.516, 5.572, 22.304], [4.163, 0.484, 20.137], [11.263, 9.821, 18.423], [6.249, 7.96, 16.464], [5.764, 4.46, 22.014], [7.512, 6.944, 23.772], [7.515, 1.692, 23.767], [3.978, 6.096, 20.067], [8.097, 4.798, 15.927], [5.762, 6.984, 21.818], [10.691, 8.242, 19.51], [5.764, 1.734, 21.813], [11.012, 1.691, 23.772], [2.265, 9.709, 22.012], [4.015, 0.323, 22.298], [2.262, 6.986, 21.823], [3.668, 6.59, 15.96], [9.158, 1.711, 19.528], [9.267, 8.236, 23.404], [7.326, 3.316, 17.153], [4.014, 9.385, 23.825], [2.262, 1.736, 21.815], [5.764, 2.984, 23.399], [11.017, 9.383, 23.828], [11.013, 6.941, 23.781], [2.12, 6.892, 19.722], [11.015, 5.574, 22.307], [2.436, 1.943, 19.699], [2.264, 2.986, 23.401], [7.518, 0.321, 22.297], [4.014, 5.574, 22.306], [1.749, 6.892, 16.164], [8.8, 8.654, 16.562], [4.769, 10.1, 17.23], [7.503, 0.536, 20.08], [8.678, 9.102, 14.665], [5.854, 6.798, 19.576], [5.783, 2.075, 19.763], [7.515, 4.132, 23.827], [7.512, 5.835, 20.282], [3.911, 9.613, 14.542], [7.244, 2.247, 15.56], [8.355, 7.129, 14.495], [11.015, 4.132, 23.829], [7.822, 6.7, 16.644], [4.014, 4.132, 23.829], [7.695, 7.764, 18.723], [0.92, 7.38, 14.41], [6.868, 9.785, 14.673], [9.992, 5.506, 13.883], [8.47, 4.373, 13.023], [10.105, -0.227, 14.053], [7.459, 3.104, 19.478], [2.443, 1.256, 15.29], [7.012, 9.767, 17.855], [4.992, 5.443, 16.366], [5.377, 8.042, 14.464], [5.873, 5.886, 14.882], [9.363, 5.946, 17.931], [3.925, 9.803, 18.756], [6.498, 3.838, 13.904], [11.204, 5.034, 15.869], [6.216, 1.58, 17.838], [2.412, 0.553, 18.258], [1.696, 9.96, 14.517], [5.164, 3.709, 16.266], [4.664, 1.343, 15.685], [0.702, 5.115, 12.024], [1.1, 3.199, 19.021]]}, "run_times": ["melt and quench of 2 cells with the learned potential PET-MAD, 64 runs (167 atoms): 3,600 to 5,682 s each on 4 vCPUs (AMD EPYC).", "r²SCAN relaxation, 127 runs (167 atoms): 162 to 1,112 s each on 16 vCPUs (AMD EPYC, Intel Xeon).", "HSE06 single point, 4 runs (167 atoms): 688 to 862 s each on 16 vCPUs (AMD EPYC, Intel Xeon)."]}